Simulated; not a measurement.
{"formula": "La11In6Si4", "space_group": "I4/mmm", "property": "electric field gradients and quadrupole couplings", "method": {"name": "r²SCAN", "program": "dft", "known_error": "These runs use the DFT code's usual PAW data, as the ground state did."}, "notes": ["The gradients are for atoms at rest. Vzz is the tensor's principal value of largest size. A coupling is the size of eQVzz/h, for the isotope's tabulated quadrupole moment Q (Stone, IAEA, INDC(NDS)-0833, 2021). A site's number counts its element's sites in the structure's order.", "Spin–orbit coupling is left out, which can move the gradients at and beside In. In our tests it moved some heavy elements' by next to nothing, and Bi's in Bi₂Se₃ by over half.", "The gradients are those of the magnetic state, whose order, uneven filling of the orbitals or slight distortion can give a site a gradient or an asymmetry that the structure's symmetry forbids. Where it makes a site's atoms differ, the largest is given. An NQR line leaves out the hyperfine field of that order, which would split it."], "caution": "Some of these results are doubtful; see the notes after them.", "structure": {"cell": {"a": 12.206, "c": 16.927}, "sites": [["La", "4e", 0, 0, 0.3388], ["La", "8h", 0.1659, 0.1659, 0], ["La", "16n", 0, 0.2519, 0.1887], ["La", "16n", 0, 0.3465, 0.4048], ["In", "8h", 0.3724, 0.3724, 0], ["In", "16m", 0.2078, 0.2078, 0.3298], ["Si", "4d", 0, 0.5, 0.25], ["Si", "4e", 0, 0, 0.1255], ["Si", "8i", 0.3435, 0, 0]], "relaxed_in": "r²SCAN", "starting_structure": "a guess, made by putting other elements into another crystal's structure, and relaxing or resizing it with learned potentials"}, "values": {"sites": {"La1": {"Vzz_1e21_V_per_m2": 3.52, "asymmetry": 0.0, "isotope": "139La", "quadrupole_coupling_size_MHz": 17.6, "highest_NQR_line_MHz": 3.76}, "La2": {"Vzz_1e21_V_per_m2": -14.2, "asymmetry": 0.3, "isotope": "139La", "quadrupole_coupling_size_MHz": 70.7, "highest_NQR_line_MHz": 15.0}, "La3": {"Vzz_1e21_V_per_m2": -5.01, "asymmetry": 0.51, "isotope": "139La", "quadrupole_coupling_size_MHz": 25.0, "highest_NQR_line_MHz": 5.2}, "La4": {"Vzz_1e21_V_per_m2": 17.1, "asymmetry": 0.19, "isotope": "139La", "quadrupole_coupling_size_MHz": 85.0, "highest_NQR_line_MHz": 18.2}, "In1": {"Vzz_1e21_V_per_m2": 4.07, "asymmetry": 0.19, "Vzz_axis": "at right angles to c", "isotope": "115In", "quadrupole_coupling_size_MHz": 75.9, "highest_NQR_line_MHz": 12.6}, "In2": {"Vzz_1e21_V_per_m2": 15.2, "asymmetry": 0.38, "Vzz_axis": "towards a neighbouring In", "isotope": "115In", "quadrupole_coupling_size_MHz": 285, "highest_NQR_line_MHz": 46.9}, "Si1": {"Vzz_1e21_V_per_m2": -0.62, "asymmetry": 0.0}, "Si2": {"Vzz_1e21_V_per_m2": 2.08, "asymmetry": 0.0}, "Si3": {"Vzz_1e21_V_per_m2": -0.76, "asymmetry": 0.34}}}, "ground_state": {"method": "r²SCAN", "program": "dft", "energy_above_hull_meV_per_atom": 3, "magnetic_order": "ferromagnetic", "kind_of_order_is_decided_in_this_method": false}, "notes_on_the_results": {"notes": ["At In1, a coarser mesh of k-points changes the gradient by 10%.", "By Löwdin's projections in the DFT code, In1's p orbital along the axis of Vzz holds 0.69 electrons, and the two across it 0.74 each on average; In2's p orbital along the axis of Vzz holds 0.63 electrons, and the two across it 0.86 each on average. These counts move charge from anions to cations, so they compare only between sites with like neighbours, and to about 0.03 electron. In our tests such counts followed large changes of a gradient, but not always those of about 10%.", "At La1, La2, La3, La4, Si1, Si2 and Si3, a coarser mesh of k-points may change the gradient by up to a quarter, or by 0.04 × 10²¹ V/m² where it is small.", "The remaining notes are on the crystal's structure and ground state.", "The magnetic order is undecided, since a rougher run with opposed spins, which are slight within the atomic spheres, ended near or below parallel spins and wasn't followed up. DFT often gives a metal weak moments that the real one lacks, so this one's may not be real."]}, "run_times": {"this_property": ["r²SCAN single point with electric field gradients (42 atoms, 75 k-points, spin-polarised): 5.1 min on 16 vCPUs (Intel Xeon).", "r²SCAN single point with electric field gradients on a coarser k-mesh as a check (42 atoms, 45 k-points, spin-polarised): 2.4 min on 16 vCPUs (Intel Xeon).", "r²SCAN single point (42 atoms, 75 k-points, spin-polarised): 3.9 min on 16 vCPUs (Intel Xeon).", "Together these used 3.0 vCPU-hours."]}}